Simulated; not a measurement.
{"formula": "EuAm3V4O16", "space_group": "P-4m2", "property": "Mössbauer parameters", "of": {"nucleus": "151Eu"}, "method": {"name": "r²SCAN", "program": "dft", "known_error": "In our tests its isomer shifts missed 26 measured ones by 1.3 mm/s on average, of a range of 14."}, "notes": ["The parameters are for atoms at rest. Velocities are for the γ ray of 21.54 keV.", "The isomer shift is against EuF₃, from the density at the nucleus by a straight line that is fitted to the measured shifts of 26 sites. It spreads the shifts of Eu(II) about half as widely again as they are measured. For Eu(III) it has held only in oxides and a fluoride. Beside Cl and Br, r²SCAN left that ion partly divalent, and its shift 4 mm/s too low. We haven't compared this nucleus's calculated couplings with measured ones.", "Spin–orbit coupling is left out, which can move the gradients at and beside Eu and Am. In our tests it moved some heavy elements' by next to nothing, and Bi's in Bi₂Se₃ by over half.", "In a metal, Eu that is really trivalent or of intermediate valence can come out too nearly divalent, with a shift that is several mm/s too low.", "The remaining notes are on the crystal's structure and ground state.", "Nearly all the compounds of Am from which the hull is built are copies of like elements' compounds, so a missing competing phase is likelier than usual.", "r²SCAN puts Eu's filled 4f levels too high, which narrows the gap of a compound of divalent Eu or closes it, and its volume can be 5% too small. It also binds trivalent Eu too weakly, by about 0.6 eV for each Eu atom beyond its usual error, in our test against measurement.", "A partly filled 5f shell has several states in r²SCAN, and a calculation can end in one that is up to 0.1 eV per atom above the lowest, with another gap and another ranking of the magnetic orders. In our tests against measurement, r²SCAN bound trivalent americium too weakly, by about 0.8 eV for each Am atom, and tetravalent by 0.4. So it can make americium divalent where it really isn't.", "The ground state's moments on americium are the spins alone, without the orbital moments that spin–orbit coupling brings. In trivalent americium, the usual kind, the orbital moment cancels the spin, so americium may really have no moment.", "r²SCAN puts the filled 5f levels of americium too high and the empty ones too low, which can close a gap, and then makes its magnetic order unreliable.", "Without a U, r²SCAN can turn an insulating oxide or halide with moments into a metal.", "r²SCAN can give a metal moments that are too large, or that the real one lacks, and can choose the wrong order."], "caution": "Some of these results are doubtful; see the notes after them.", "values": {"sites": {"Eu": {"isomer_shift_mm_per_s": -3.2, "quadrupole_coupling_mm_per_s": null}}}, "structure": {"cell": {"a": 7.28, "c": 6.417}, "sites": [["Eu", "1a", 0, 0, 0], ["Am", "1c", 0.5, 0.5, 0.5], ["Am", "2g", 0, 0.5, 0.2585], ["V", "1b", 0.5, 0.5, 0], ["V", "1d", 0, 0, 0.5], ["V", "2g", 0, 0.5, 0.7537], ["O", "4j", 0.1833, 0, 0.6672], ["O", "4j", 0.32, 0, 0.0784], ["O", "4k", 0.1826, 0.5, 0.5821], ["O", "4k", 0.3186, 0.5, 0.1698]], "relaxed_in": "r²SCAN", "starting_structure": "a guess, made by putting other elements into another crystal's structure, with its cell estimated from like compounds, by learned potentials and a fit to DFT's volumes"}, "ground_state": {"method": "r²SCAN", "program": "dft", "energy_above_hull_meV_per_atom": 4, "magnetic_order": "ferrimagnetic", "kind_of_order_is_decided_in_this_method": false}, "notes_on_the_results": {"notes": ["At Eu the quadrupole coupling comes out as 9.99 mm/s in size. That isn't given as a value, since a coarser mesh of k-points changes it by 26.46 mm/s.", "No quadrupole coupling is given as a value, since the f shell isn't half full, and this calculation can't be relied on for which of its orbitals are filled.", "No hyperfine field is given, since in our tests at Eu and Gd its contact part was 3 to 8 times the whole measured field.", "The remaining notes are on the crystal's structure and ground state.", "Its Eu has a moment of about 6 μB, which marks it as trivalent, or nearly so. The real trivalent ion has no moment in its ground state, since its orbital moment, which is left out here, cancels its spin. r²SCAN also puts its one empty majority-spin 4f level at or just above the Fermi level, which closes any real gap or makes it far too narrow.", "The magnetic order is undecided, since the lowest states are too close to rank with confidence.", "A distortion to a lower symmetry shifts atoms by up to 0.06 Å, which is averaged out in the structure that is given."]}, "run_times": {"this_property": ["r²SCAN single point with electric field gradients, 2 runs (24 atoms, spin-polarised): 6.0 min (250 k-points) and 8.8 min (560 k-points) on 16 vCPUs (Intel Xeon)."]}}